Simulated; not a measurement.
{"formula": "HfTi4Os", "space_group": "C2/m", "property": "relaxed structure and formation energy", "method": {"name": "r²SCAN", "program": "dft", "known_error": "On alloys and other crystals with few anions or none in our tests, it missed measured formation enthalpies by 0.05 eV per atom and volumes by 1.5% on average. Its competing phases and elements may have used any of our builds. Put on one zero, their energies agreed within 0.13 meV per atom in nine of ten, but about one magnetic run in fifty ended in another state."}, "notes": ["A learned potential took the relaxation's first steps, and DFT finished it. No distortion of lower symmetry was looked for, except any that an order of spins or orbitals brings, so the crystal may be unstable against one.", "The values with spin–orbit coupling rest on a further run, with no atom moved. All the others leave it out.", "The hull is built from a list of measured and predicted phases of these elements, in the same method. Most of those were relaxed by a learned potential and then loosely by DFT, which in a few left the potential's cell as it was.", "In our tests the cohesive energies of 22 transition metals missed by 0.4 eV per atom on average, and a compound carries its elements' errors in proportion.", "The states at the Fermi level are averaged over about 0.1 eV.", "A label such as Ti1 counts that element's sites, in the structure's order.", "The formation energy is relative to hcp Hf, ω-Ti (lower in r²SCAN than its usual form) and hcp Os.", "Our list of phases has no other structure of this formula, so none was compared."], "structure": {"cell": {"a": 9.799, "b": 4.505, "c": 5.56, "beta": 123.23}, "sites": [["Hf", "2a", 0, 0, 0], ["Ti", "4i", 0.2952, 0, 0.6453], ["Ti", "4i", 0.3474, 0, 0.1893], ["Os", "2c", 0, 0, 0.5]], "relaxed_in": "r²SCAN", "before_relaxation": {"source": "a calculated one from the Alexandria database", "space_group": "C2/m", "cell": {"a": 9.813, "b": 4.517, "c": 5.565, "beta": 123.34}, "sites": [["Hf", "2a", 0, 0, 0], ["Ti", "4i", 0.2966, 0, 0.6454], ["Ti", "4i", 0.347, 0, 0.188], ["Os", "2c", 0, 0, 0.5]]}}, "values": {"formation_energy_eV_per_atom": -0.291, "energy_above_hull_meV_per_atom": 11, "cohesive_energy_eV_per_atom": 5.83, "band_gap_eV": 0.0, "states_at_fermi_level_per_eV_per_atom": 0.78, "unenhanced_sommerfeld_coefficient_mJ_per_K2_per_mol_of_atoms": 1.84, "density_g_per_cm3": 9.06, "volume_Å3_per_atom": 17.11, "magnetic_order": "none", "formation_energy_with_spin_orbit_eV_per_atom": -0.291, "band_gap_with_spin_orbit_eV": 0.0, "states_at_fermi_level_with_spin_orbit_per_eV_per_atom": 0.78, "dimensions_of_bonding": 3, "is_polar": false, "nearest_neighbours_Å": {"Ti–Os": 2.54, "Hf–Os": 2.78}, "neighbours": {"Hf": "2 Os at 2.78 Å and 12 Ti at 2.94 to 3.18 Å", "Ti1": "1 Os at 2.54 Å, 7 Ti at 2.63 to 3.09 Å and 3 Hf (2 at 2.94 and 1 at 3.14 Å)", "Ti2": "2 Os at 2.73 Å, 8 Ti at 2.78 to 3.09 Å and 3 Hf (1 at 2.96 and 2 at 3.18 Å)", "Os": "6 Ti (2 at 2.54 and 4 at 2.73 Å) and 2 Hf at 2.78 Å"}, "lowest_mixture_of_other_formulas": [{"formula": "Ti5Os2", "space_group": "R-3m", "share_of_atoms": 0.583, "formation_energy_eV_per_atom": -0.506, "structure_is_by_analogy": true}, {"formula": "HfTi2", "space_group": "P6/mmm", "share_of_atoms": 0.375, "formation_energy_eV_per_atom": -0.017, "structure_is_from": "OQMD"}, {"formula": "Hf", "share_of_atoms": 0.042}], "energy_above_that_mixture_meV_per_atom": 11}, "notes_on_the_results": {"notes": ["The relaxed crystal is itself among the listed phases, one from Alexandria.", "No lower state came from starting with parallel or opposed spins."]}, "run_times": {"relaxation_and_ground_state": ["The learned potential PET-MAD, first guess at the structure, which DFT may not use (6 atoms): 14 s on 4 vCPUs (AMD EPYC).", "r²SCAN single point, 10 runs (6 atoms): from 12 s (384 k-points, light settings) to 90 s (384 k-points, spin-polarised, light settings) on 4 vCPUs (Intel Xeon), summing to 5.7 min.", "r²SCAN single point, 2 runs (12 atoms, 192 k-points, spin-polarised, light settings): 24 to 26 s each on 16 vCPUs (Intel Xeon).", "r²SCAN relaxation (6 atoms, 384 k-points, 6 steps): 14 s on 16 vCPUs (Intel Xeon).", "r²SCAN single point with band energies (6 atoms, 480 k-points, bands at 578 k-points): 14 s on 16 vCPUs (Intel Xeon).", "r²SCAN single point with density of states (6 atoms, 196 k-points, 1,568-point k-mesh for the density of states): 17 s on 16 vCPUs (Intel Xeon).", "r²SCAN+SOC single point with density of states (6 atoms, 196 k-points, 1,568-point k-mesh for the density of states): 16 s on 16 vCPUs (AMD EPYC).", "Together these used 53 vCPU-minutes."]}}